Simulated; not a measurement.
{"title": "A matched pair for the selective deposition of Mo: MoCl₅, with hexyne as the inhibitor, on Mo(110) and on Si₃N₄", "precursor": "MoCl₅ [molybdenum pentachloride]", "inhibitor": "hexyne [3-hexyne]", "co-reactant": "H₂ [hydrogen]", "series": ["Selective deposition: each precursor, after hexyne [3-hexyne], on two surfaces. The first is bare Mo(110), and the second is amorphous Si₃N₄ with 4.3 NH₂ and 4.3 NH per nm²", "Selective deposition: MoCl₅ [molybdenum pentachloride], after each inhibitor, on two surfaces. The first is bare Mo(110), and the second is amorphous Si₃N₄ with 4.3 NH₂ and 4.3 NH per nm²", "Selective deposition: MoCl₅ [molybdenum pentachloride], after hexyne [3-hexyne], on two surfaces. The first is bare Mo(110), and the second is each member in turn"], "method": "Plane-wave PAW DFT, on periodic slabs. Learned potentials quenched any glass and proposed the poses and paths, and r²SCAN+rVV10 refined the lowest, so it gives the structures, bond lengths and charges. The other functionals' energies are single points on those structures, with hybrids only where the slab has a gap. A lower pose or path may exist, and only a few sorts of first reaction were searched. On a layer those were up to three sorts at what is left of the surface, and one attack on the inhibitor.", "known_errors": "Such calculations failed our test of whether they predict a measured selectivity. A kinetic rule, which we fixed beforehand, turned their energies into a call of growth on one surface, on the other, or with no selectivity. It was right for 22 of 50 published cases (44%), where always saying “no selectivity” is right for 25. Of the 25 selective cases it got 6 and had 3 backwards, and it called 9 of the other 25 selective. Where all the functionals agreed it was right for 19 of 38. On 24 further cases it got 11, as does that same guess. This tests the slabs, the energies and that rule together, and says nothing of any one energy's accuracy. The simpler comparisons of rates that are given here weren't tested themselves, and neither they nor the methods' agreement should be read as a forecast of whether or where a film grows. Each surface is one small, ideal patch, which is taken to stay as it is. A rate is that of the most reactive site that was found, however scarce, so a face with few such sites can seem as reactive as one with many. Steps, grain boundaries, dirt, later reactions, the precursor's decomposition in the gas and the growth of nuclei are left out, so a ratio of first steps' rates isn't a film's selectivity. This method's transition states missed our check against measurements: r²SCAN+rVV10 put 18 of 19, mostly of small molecules on silicon and metals, lower against the gas than experiments do, and was off by 0.38 eV on average (76% of their mean size, or 3.7 decades in a rate at 250 °C), and rev-vdW-DF2 by 0.30 eV (59%). A second check judged r²SCAN+rVV10's mean errors by pass marks that we fixed beforehand. Its measurements are mostly of small molecules, and its desorptions mostly of weakly bound ones, near 200 K. The 55 free-energy barriers to desorption from metals were 22% off, mostly too high, which passes, but is no better than guessing one value for all (rev-vdW-DF2 was 30% off, mostly too low, and misses). Without Au and Ag r²SCAN+rVV10's error is 32%, which would miss. The 31 on bare oxides and graphite were 18% off, which passes (rev-vdW-DF2 was 29% off, and misses). The 20 prefactors of desorption were 1.5 decades off, mostly too high, which only just passes, but is no better than guessing one value for all. The 16 free-energy barriers to a first reaction on metals were 26% off, mostly too low, which misses (rev-vdW-DF2 was 26% off, mostly too low, and misses). The 14 free-energy barriers to a layer's decomposition on metals were 51% off, mostly too high, which misses, and is no better than guessing one value for all (rev-vdW-DF2 was 50% off, and misses). The worst was four times too high, in a perfect layer that left its fragments no free site, and 3 more layers gave no value. The 10 chances that a precursor reacts at a collision were 4.2 decades off, too high in 8, which misses, and is no better than guessing one value for all (rev-vdW-DF2 was 4.0 decades off, too high in 8, and misses). About half of those references are our estimates from the dose that saturates a face, whereas the calculation is for its best site. The 12 chances that H₂ or CH₄ reacts at a collision with a metal were 1.6 decades off, too high in 12, which passes (rev-vdW-DF2 was 1.0 decades off, too high in 10, and passes). The 43 full layers' densities were 27% off, which misses. On metals the outcome was right for 42 of 43 molecules that react on heating, and 18 of 27 that leave whole, which misses. Another 5 of its slowest cases hadn't ended. No rate was checked for a precursor of Mo, Ru or Hf, on a native oxide, or for any precursor on a layer. The Si₃N₄ slab isn't in its lowest form. The values here count from the slab as it was prepared, unless they say otherwise.", "definitions": "Energies are electronic ones, in eV, with no zero-point term. A binding energy, a top and a reaction energy count from the surface and the molecule apart, and are negative where they lie lower. A reaction's top is its highest saddle, or what stands in for one, and its products may lie higher still. Its barrier is that top above the whole molecule's bound state, as it's given. No barrier was searched between that state and the gas or a path's start, so the desorption barrier is taken as the binding's size. A reaction's values are those of the site where its path was followed, and its product may lie lower at another. A table of the fastest reaction's rates takes each method's own fastest at each temperature. But on a layer each reaction's way in from the gas was followed too, and gives the top where it's the harder step. A layer's loss counts from the intact layer, with any co-reactant apart. It's that of one of the better-held molecules, so a weaker one may go sooner, and the last ones later. A method that has no value for it is given r²SCAN+rVV10's in the fates. Those and the uptakes are a freshly dosed layer's, before any co-reactant. A star marks what is bound to the surface, and ·H a molecule or ligand that has taken up a hydrogen.", "rates": {"about": "Rates are by transition-state theory, from each named method's energies on r²SCAN+rVV10's structures, with a value for each temperature. The spread is the range of the methods' logarithms. rev-vdW-DF2 and optB88-vdW are close kin, so their agreement shows little. Gases are ideal, with their translation, rigid rotation, symmetry number and spin. Calculated vibrations are r²SCAN+rVV10's harmonic ones, of the whole molecule and of the surface's light atoms that it engages. A small imaginary one counts as real, and any under 50 cm⁻¹ is raised to that. Vibrations from the clean face are r²SCAN+rVV10's harmonic ones for the same sort of state without the inhibitor, so they leave out any entropy that crowding takes. Estimated vibrations come from a rule of ours, which turns a gas's rigid motions into soft vibrations and is fitted to calculated ones, so their prefactors are only typical ones. On 919 calculated states, most of them outside that fit, it misses the free energy's thermal part by 12% on average (about 13-fold in a rate at 280 °C), and by far more with bulky ligands, so it's shifted to match a like calculated state where there is one. Every site is taken to cover 0.2 nm², to match the calculated one, to ignore its neighbours and to trap each molecule that strikes it while it's empty. Desorption follows from that by detailed balance. “At once” marks a constant over kT/h, about 10¹³ s⁻¹, where this theory fails and no spread is given. A reaction's rate is how fast an unreacted site is converted for good, if that were its only reaction. A product can fall back until its by-product leaves, or until a further step uses it up, which is assumed to take a second. Only the time that a site spends unreacted is counted, so a rate can exceed that step's. A reaction with no barrier, whose product lies below the bound molecule, is taken straight from the gas, with no wait as that molecule, so its rate is an upper limit. A layer's group that leaves as a molecule counts as lost only once it's in the gas. An H atom that splits off an arriving molecule on a metal is assumed not to return. The rate includes the wait for a molecule, so it can't exceed the collisions, and methods that all reach that limit may still differ on the barrier. Tunnelling, other conformers and a weakly bound molecule's free gliding are left out, so the spread isn't the whole error. These are single steps on an ideal face, and not rates of growth.", "celsius": [250, 400, 550], "pressures_Pa": {"inhibitor": 100, "co-reactant": 100}}, "surfaces": {"Mo(110)": {"is": "bare Mo(110)", "work_function_eV": {"r²SCAN+rVV10": 4.74}}, "Si₃N₄": {"is": "amorphous Si₃N₄ with 4.3 NH₂ and 4.3 NH per nm²", "note": "This is one patch of 1.2 nm² of one glass, whose sites differ from each other and from other patches'. Its top has tetrahedra that share an edge, which may be unusually reactive.", "slab's_band_edges_from_the_vacuum_eV": {"r²SCAN+rVV10": {"highest_filled": -4.53, "lowest_empty": -0.76}, "HSE06-D3(BJ)": {"highest_filled": -5.15, "lowest_empty": -0.75}}}}, "precursor_on_the_clean_surfaces": {"Mo(110)": {"cell": "1.12 nm², 64 atoms before the gas, 3×3 k-points and 510 eV", "doubts": ["Some of these results are doubtful; see the notes after them."], "whole_molecule": {"held_by": "4 bonds between its Mo and the face's Mo and 8 bonds between its Cl and the face's Mo", "shortest_distances_Å": {"its Mo to the face's Mo": 2.58, "its Cl to the face's Mo": 2.41}, "its_most_stretched_bond": "Mo–Cl, by 16%", "bader_charge_of_the_bound_molecule_e": -1.8, "binding_energy_eV": {"r²SCAN+rVV10": -6.78, "rev-vdW-DF2": -6.31, "optB88-vdW": -6.23, "spread": "0.55 eV (8%)"}, "vibrations": "calculated", "desorption": {"log10_prefactor_per_second_at_400_C": 17.4, "log10_rate_constant_per_second": {"r²SCAN+rVV10": [-46.6, -32.3, -23.3], "rev-vdW-DF2": [-42.0, -28.8, -20.4], "optB88-vdW": [-41.3, -28.2, -19.9], "spread": [5.3, 4.1, 3.4]}}}, "fastest_reaction_by_r²SCAN+rVV10_at_400_C": {"equation": "MoCl₅ → MoCl₄* + Cl*", "doubts": ["Some of these results are doubtful; see the notes after them."], "sort": "scission of its Mo–Cl bond", "bader_charge_of_the_gas's_atoms_at_its_end_e": -2.19, "reaction_energy_eV": {"r²SCAN+rVV10": -7.56, "rev-vdW-DF2": -6.98, "optB88-vdW": -6.85, "spread": "0.71 eV (9%)"}, "vibrations": "calculated", "notes_on_the_results": {"doubts": ["No barrier was found on the path to its product, so its rate is an upper limit."]}}, "notes_on_the_results": {"doubts": ["The search for poses also met a reacted state (MoCl₅ → MoCl₃* + Cl* + Cl*) at about -7.7 eV in r²SCAN+rVV10, below the bound molecule and every product on the surface that is given. No path to it is given, so the molecule may be held more firmly than these values and rates suggest."]}}, "Si₃N₄": {"cell": "1.16 nm², 105 atoms before the gas, 1×1 k-points and 510 eV", "doubts": ["Some of these results are doubtful; see the notes after them."], "whole_molecule": {"held_by": "1 bond between its Mo and the face's N and 2 hydrogen bonds between its Cl and the face's H", "shortest_distances_Å": {"its Mo to the face's N": 1.88, "its Cl to the face's H": 2.08}, "its_most_stretched_bond": "Mo–Cl, by 10%", "bader_charge_of_the_bound_molecule_e": -0.68, "binding_energy_eV": {"r²SCAN+rVV10": -2.49, "rev-vdW-DF2": -2.27, "optB88-vdW": -2.47, "HSE06-D3(BJ)": -2.83, "spread": "0.56 eV (22%)"}, "vibrations": "calculated", "desorption": {"log10_prefactor_per_second_at_400_C": 18.3, "log10_rate_constant_per_second": {"r²SCAN+rVV10": [-4.3, 0.8, 3.9], "rev-vdW-DF2": [-2.2, 2.4, 5.2], "optB88-vdW": [-4.1, 0.9, 4.1], "HSE06-D3(BJ)": [-7.5, -1.8, 1.9], "spread": [5.3, 4.2, 3.3]}}}, "fastest_reaction_by_r²SCAN+rVV10_at_400_C": {"equation": "N–H* + MoCl₅ → N–MoCl₄* + HCl", "sort": "exchange of its Cl with the face's N–H", "lengths_at_its_top_Å": {"N–H, parting": 3.25, "Mo–Cl, parting": 3.53, "Mo–N, forming": 1.92}, "vibrations": "calculated", "log10_prefactor_per_second_at_400_C": 12.4, "notes_on_the_results": {"doubts": ["At its path's end the HCl has given its proton to another atom, so its desorption energy includes its forming again."]}}, "other_reactions": [{"equation": "MoCl₅ → MoCl₅*, with new covalent bonds", "r²SCAN+rVV10": {"reaction_energy_eV": -1.59}, "notes_on_the_results": {"doubts": ["At 400 °C its product mostly falls back."]}}], "notes_on_the_results": {"doubts": ["One of the face's protons moved to, or well towards, another atom under the bound molecule. The binding includes that, and no barrier to it was searched for."]}}}, "inhibitor_on_the_clean_surfaces": {"Mo(110)": {"cell": "1.12 nm², 64 atoms before the gas, 3×3 k-points and 510 eV", "whole_molecule": {"held_by": "6 bonds between its C and the face's Mo", "shortest_distances_Å": {"its C to the face's Mo": 2.14}, "its_most_stretched_bond": "C–C, by 17%", "bader_charge_of_the_bound_molecule_e": -1.14, "binding_energy_eV": {"r²SCAN+rVV10": -4.51, "rev-vdW-DF2": -4.14, "optB88-vdW": -4.0, "spread": "0.51 eV (11%)"}, "vibrations": "calculated", "desorption": {"log10_prefactor_per_second_at_400_C": 18.6, "log10_rate_constant_per_second": {"r²SCAN+rVV10": [-24.5, -14.9, -8.8], "rev-vdW-DF2": [-20.9, -12.1, -6.5], "optB88-vdW": [-19.6, -11.0, -5.7], "spread": [4.9, 3.9, 3.1]}}}, "fastest_reaction_by_r²SCAN+rVV10_at_400_C": {"equation": "hexyne → C₆H₉* + H*, by C–H scission", "doubts": ["Some of these results are doubtful; see the notes after them."], "sort": "scission of one of its C–H bonds", "lengths_at_its_top_Å": {"C–H, parting": 1.64}, "bader_charge_of_the_gas's_atoms_at_its_end_e": -1.77, "reaction_energy_eV": {"r²SCAN+rVV10": -4.54, "rev-vdW-DF2": -4.16, "optB88-vdW": -4.0, "spread": "0.54 eV (12%)"}, "vibrations": "calculated", "log10_prefactor_per_second_at_400_C": 13.3, "notes_on_the_results": {"doubts": ["By r²SCAN+rVV10 at 400 °C its H could return within a second, so its rate holds only if that H is carried off.", "Its reaction energy is that of a lower form of the product, to which no way was calculated."]}}}, "Si₃N₄": {"cell": "1.16 nm², 105 atoms before the gas, 1×1 k-points and 510 eV", "whole_molecule": {"held_by": "no bond or hydrogen bond, going by distances", "shortest_distances_Å": {"its C to the face's H": 2.4}, "bader_charge_of_the_bound_molecule_e": 0.0, "binding_energy_eV": {"r²SCAN+rVV10": -0.74, "rev-vdW-DF2": -0.69, "optB88-vdW": -0.89, "HSE06-D3(BJ)": -0.83, "ωB97M-V": -0.82, "spread": "0.20 eV (27%)"}, "vibrations": "calculated", "desorption": {"log10_prefactor_per_second_at_400_C": 16.6, "log10_rate_constant_per_second": {"r²SCAN+rVV10": [10.7, 12.1, 12.9], "rev-vdW-DF2": [11.2, 12.5, 13.2], "optB88-vdW": [9.3, 11.0, 12.0], "HSE06-D3(BJ)": [9.9, 11.5, 12.4], "ωB97M-V": [11.5, 12.4]}}}, "fastest_reaction_by_r²SCAN+rVV10_at_400_C": {"equation": "N–H* + hexyne → N–(hexyne·H)*", "doubts": ["Some of these results are doubtful; see the notes after them."], "sort": "addition of the face's N–H across its C≡C bond", "lengths_at_its_top_Å": {"N–H, parting": 1.05, "H–C, forming": 1.93, "C–N, forming": 1.87}, "bader_charge_of_the_gas's_atoms_at_its_end_e": 0.39, "reaction_energy_eV": {"r²SCAN+rVV10": -1.73, "rev-vdW-DF2": -1.67, "optB88-vdW": -1.76, "HSE06-D3(BJ)": -1.84, "ωB97M-V": -1.67, "spread": "0.17 eV (10%)"}, "vibrations": "calculated", "log10_prefactor_per_second_at_400_C": 11.1, "notes_on_the_results": {"doubts": ["Its reaction energy is that of a lower form of the product, to which no way was calculated."]}}, "other_reactions": [{"equation": "hexyne → C₆H₁₀*, with new covalent bonds", "doubts": ["Some of these results are doubtful; see the notes after them."], "r²SCAN+rVV10": {"reaction_energy_eV": -1.77}, "notes_on_the_results": {"doubts": ["Bonds changed as its surface was relaxed, so that may differ from its description.", "Its reaction energy is that of a lower form of the product, to which no way was calculated."]}}]}}, "inhibitor_layers": {"Mo(110)": {"form": "a layer of C₆H₉ from hexyne, held by C–Mo bonds (hexyne → C₆H₉* + ½ H₂)", "molecules_in_the_cell": 5, "molecules_per_nm2": 3.3, "height_Å": 4.7, "bonds_to_the_face": {"C–Mo": {"for_each_molecule": 7.2, "mean_Å": 2.26}}, "share_of_the_face_hidden_from_above": 0.96, "widest_opening_from_above_Å": 0.9, "widest_opening_with_one_missing_Å": 2.6, "energy_of_adding_the_first_eV": {"r²SCAN+rVV10": -3.76, "rev-vdW-DF2": -3.53, "optB88-vdW": -3.39, "spread": "0.37 eV (10%)"}, "loss_by_H₂": {"equation": "C₆H₉* + H₂ → hexyne + H*", "doubts": ["Some of these results are doubtful; see the notes after them."], "note": "In r²SCAN+rVV10 its top is crossed far faster than this, and the rate is set by the escape of what leaves.", "reaction_energy_with_the_by_product_adsorbed_eV": {"r²SCAN+rVV10": -1.22, "rev-vdW-DF2": -1.0, "optB88-vdW": -1.0, "spread": "0.22 eV (18%)"}, "reaction_energy_with_the_by_product_in_the_gas_eV": {"r²SCAN+rVV10": 1.8, "rev-vdW-DF2": 1.67, "optB88-vdW": 1.59, "spread": "0.21 eV (12%)"}, "vibrations": "calculated", "log10_rate_per_molecule_per_second": {"r²SCAN+rVV10": [-4.3, -1.7], "rev-vdW-DF2": [-7.2, -3.3, -0.9], "optB88-vdW": [-6.4, -2.7, -0.4]}, "notes_on_the_results": {"doubts": ["One of its bonds parts where no saddle was located, so its saddle is that of another stage.", "Its saddle is very loose, or another motion's.", "The layer is crowded, in that its weakest molecule gains 1.1 eV less than a lone one in r²SCAN+rVV10. Any one molecule's loss can relieve that, so a fast loss may only thin the layer."]}}}, "Si₃N₄": {"no_layer": "No layer was built, since by r²SCAN+rVV10 the whole molecule leaves within a second even at 100 °C, and no reaction that was found would leave a lasting product within an hour at 1 kPa and up to 400 °C."}}, "precursor_on_a_full_layer": {"Mo(110)": {"cell": "1.54 nm², with 163 atoms in the slab and its layer, 2×2 k-points and a cutoff of 510 eV", "doubts": ["Some of these results are doubtful; see the notes after them."], "not_searched": ["No attack on the inhibitor was searched, since none of the usual sorts suits it and this precursor."], "whole_molecule": {"held_by": "the charge that it has traded with the surface, with no bond or hydrogen bond, going by distances", "shortest_distances_Å": {"its Cl to an inhibitor's H": 2.65}, "height_of_its_Mo_above_the_undisturbed_layer's_highest_heavy_atom_Å": 2.5, "bader_charge_of_the_bound_molecule_e": -0.77, "binding_energy_eV": {"r²SCAN+rVV10": -1.66, "rev-vdW-DF2": -1.29, "optB88-vdW": -1.53, "spread": "0.37 eV (22%)"}, "vibrations": "estimated", "desorption": {"log10_prefactor_per_second_at_400_C": 16.8, "log10_rate_constant_per_second": {"r²SCAN+rVV10": [2.2, 5.5, 7.5], "rev-vdW-DF2": [5.8, 8.3, 9.8], "optB88-vdW": [3.5, 6.5, 8.4], "spread": [3.6, 2.8, 2.3]}}}, "notes_on_the_results": {"doubts": ["The bound precursor is partly or wholly an ion, with no bond to the face or the layer. Such ions repel, so this binding holds only for about one to a cell, and doesn't show that they would fill the sites. No hybrid checked that transfer of charge, which semilocal functionals tend to overstate."]}}}, "precursor_on_a_layer_with_one_molecule_missing": {"Mo(110)": {"cell": "1.54 nm², with 148 atoms in the slab and its layer, 2×2 k-points and a cutoff of 510 eV", "not_searched": ["No further reaction was searched, since in the learned potential the precursor reacts freely with the face itself."], "whole_molecule": {"held_by": "bonding of its Mo to the face's Mo and bonding of its Cl to the face's Mo", "shortest_distances_Å": {"its Cl to the face's Mo": 2.41, "its Mo to the face's Mo": 2.6}, "bader_charge_of_the_bound_molecule_e": -1.86, "binding_energy_eV": {"r²SCAN+rVV10": -5.07, "rev-vdW-DF2": -4.49, "optB88-vdW": -4.46, "spread": "0.61 eV (12%)"}, "vibrations": "estimated", "desorption": {"log10_prefactor_per_second_at_400_C": 18.1, "log10_rate_constant_per_second": {"r²SCAN+rVV10": [-29.5, -18.9, -12.2], "rev-vdW-DF2": [-23.9, -14.5, -8.6], "optB88-vdW": [-23.6, -14.3, -8.4], "spread": [5.9, 4.6, 3.8]}}}, "fastest_reaction_by_r²SCAN+rVV10_at_400_C": {"equation": "MoCl₅ → MoCl₄* + Cl*, where the product has changes beyond this equation (1 more Cl parted from the Mo)", "doubts": ["Some of these results are doubtful; see the notes after them."], "sort": "scission of its Mo–Cl bond", "lengths_at_its_top_Å": {"Mo–Cl, parting": 3.05}, "reaction_energy_eV": {"r²SCAN+rVV10": -5.47, "rev-vdW-DF2": -4.9, "optB88-vdW": -4.83, "spread": "0.64 eV (12%)"}, "vibrations": "from the clean face and estimated", "log10_prefactor_per_second_at_400_C": 13.2, "notes_on_the_results": {"doubts": ["By r²SCAN+rVV10 at 400 °C its product mostly falls back, so its rate rests on the assumed further step, and would be higher if that is quicker, as when its parts move apart on the metal or one of them desorbs.", "Its saddle wasn't followed down to the reactants and the products.", "Other bonds changed too, or an inhibitor was pushed up, and the energies include that."]}}, "other_reactions": [{"equation": "MoCl₅ → its products* (Mo–Cl parted)", "doubts": ["Some of these results are doubtful; see the notes after them."], "r²SCAN+rVV10": {"reaction_energy_eV": -3.79}, "notes_on_the_results": {"doubts": ["No barrier was found.", "At 400 °C its product mostly falls back.", "That nothing hinders its way from the gas is the learned potential's finding alone."]}}]}}, "comparison": {"about": "These are calculated steps on ideal slabs, and no forecast of whether or where a film grows, even where the methods agree. A rule that we built on such steps called 22 of 50 published cases of selective deposition rightly (44%), where always saying “no selectivity” gets 25. What follows comes from the same states as the rates above. The precursor's uptake is how often an empty site gains it for at least a second. Where the bound molecule stays that long, every collision is assumed to count, less any that a calculated saddle before that state turns back. Otherwise it's the collisions times the chance of its likeliest reaction that leaves its central atom there. It has a range where a product can fall back or carry that atom off, or where the whole molecule, if it ignored its neighbours, would fill most sites but leaves within a second, as the further step that uses that state up takes a second or no time. Where r²SCAN+rVV10 has a by-product leave within that second, its calculated exit is the further step, and gives no range. By our own criterion the inhibitor stays where a lone molecule takes the layer's form within 100 s at 100 Pa, and then can't return to the gas within a second. A form that loses an H to a metal, or an acidic one to a bare metallic nitride's N or a metal's adsorbed O (whose hop to the metal is assumed), stays instead unless it's over 0.2 eV uphill in free energy, with that H adsorbed or gone as H₂ at 0.1 Pa, and always where we lack the H's energy. The layer is then taken to be complete, unless heat removes one of its molecules, or takes one over the top of a scission on a metal (other than a β hydrogen's), within a second, which may only thin it, and the precursor then has no rate. Nor has it where a form that wouldn't last crosses such a top, or loses one of two fragments other than H, sooner than it returns to the gas. Otherwise, where no form stays the surface is taken to be clean, though a few molecules may still break there, and where only another form does, whose layer wasn't calculated, the precursor has no rate. A layer is full by our own cut-off on what a further molecule gains, and a missing molecule's site is as it was before the inhibitor came. Further bonds, cross-links and reactions of a molecule's leftover ligands are left out, and only a few sorts of loss were searched. A form that has given off a by-product is assumed not to return, though on a hydroxylated oxide it might, by taking a neighbouring OH's proton.", "the_inhibitor's_fate": {"Mo(110)": {"note": "These leave out its decomposition, which has no calculated rate.", "r²SCAN+rVV10": ["stays unless it decomposes", "stays unless it decomposes", "stays unless it decomposes"], "rev-vdW-DF2": ["stays unless it decomposes", "stays unless it decomposes", "stays unless it decomposes"], "optB88-vdW": ["stays unless it decomposes", "stays unless it decomposes", "stays unless it decomposes"]}, "Si₃N₄": {"r²SCAN+rVV10": ["reacts too slowly to stay", "reacts too slowly to stay", "reacts too slowly to stay"], "rev-vdW-DF2": ["reacts too slowly to stay", "reacts too slowly to stay", "reacts too slowly to stay"], "optB88-vdW": ["reacts too slowly to stay", "reacts too slowly to stay", "reacts too slowly to stay"], "HSE06-D3(BJ)": ["reacts too slowly to stay", "reacts too slowly to stay", "reacts too slowly to stay"], "ωB97M-V": ["reacts too slowly to stay", "reacts too slowly to stay", "reacts too slowly to stay"]}}, "log10_of_the_precursor's_uptake_on_Mo(110)_over_that_on_Si₃N₄": {"without the inhibitor": {"r²SCAN+rVV10": [0.0, 0.5], "rev-vdW-DF2": [0.0, 0.5, "0.4 to 1.4"], "optB88-vdW": [0.0, 0.0]}}, "at_400_C": {"the inhibitor": "By r²SCAN+rVV10, on Mo(110) the inhibitor stays unless it decomposes, and on Si₃N₄ it reacts too slowly to stay. On Mo(110) one more molecule would still lower the free energy, by about 0.5 eV, so a real layer may be denser, and may block better. On Mo(110) no rate is given for the layer's loss by heat. The film's own surface is like Mo(110), so in this model further doses of the inhibitor would fare on the film as they do there.", "without the inhibitor": "By r²SCAN+rVV10, on Mo(110) the precursor binds by 6.8 eV and stays, and is assumed to be taken up at every collision, which is an upper limit, as any barrier on its way in is left out. On Si₃N₄ the precursor is taken up by reacting (N–H* + MoCl₅ → N–MoCl₄* + HCl), at about 10^4 s⁻¹. On Si₃N₄ that uptake is an empty site's, but most sites hold the whole molecule, and so react at about 10^2 s⁻¹. Its calculated uptake is within tenfold on the two by all 3 methods. It's over 1 s⁻¹ on both by all 3 methods."}}, "run_times": {"about": "Measured hours of all the calculations that this pair draws on, most of which other records share. A card is a GPU.", "programs": ["dft", "dft", "PET-MAD-S 1.6.0", "simple-dftd3 1.7"], "r²SCAN+rVV10": {"core_hours": 842.12, "card_hours": 0.27}, "rev-vdW-DF2": {"core_hours": 103.36}, "optB88-vdW": {"core_hours": 100.3}, "HSE06-D3(BJ)": {"core_hours": 1.06, "card_hours": 0.11}, "ωB97M-V": {"core_hours": 1.68, "card_hours": 0.08}, "searches, and other runs": {"core_hours": 262.26, "card_hours": 0.13}}}